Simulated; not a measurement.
{"formula": "LaSnF7", "space_group": "P2_1", "property": "infrared spectrum", "method": {"name": "r²SCAN, from the harmonic vibrations at Γ and the Born charges", "program": "dft", "known_error": "In our tests of r²SCAN on 200 measured infrared and Raman lines of 41 crystals, half of the frequencies were within 1.6% and nine in ten within 7%, soft ones worst, but no intensity was compared with a measurement."}, "notes": ["By symmetry, the optical modes are 26A + 25B, seen in both Raman and infrared spectra.", "Only a few kinds of bond are examined in naming a mode's motion, so it may also stretch others.", "The lines are at their harmonic, transverse frequencies. Stability away from Γ wasn't calculated. Intensities are areas, averaged over directions and for a mole of the formula as it's written. A relative one has the largest as 100. Brackets give the direction of the field that is absorbed. Only the main shares of the kinetic energy are given.", "The values leave out spin–orbit coupling.", "The remaining notes are on the crystal's structure and ground state.", "The gap of a halide in r²SCAN is typically 25 to 35% too narrow, by our tests."], "caution": "The crystal's structure or ground state is in some doubt; see the notes after the results.", "structure": {"cell": {"a": 6.29, "b": 5.808, "c": 8.459, "beta": 102.05}, "sites": [["La", "2a", 0.1621, 0, 0.1884], ["Sn", "2a", 0.3073, 0.0106, 0.7228], ["F", "2a", 0.0609, 0.7977, 0.7123], ["F", "2a", 0.0643, 0.6709, 0.0305], ["F", "2a", 0.1113, 0.2795, 0.7077], ["F", "2a", 0.2613, 0.001, 0.4861], ["F", "2a", 0.3588, 0.021, 0.9607], ["F", "2a", 0.4524, 0.729, 0.2739], ["F", "2a", 0.4781, 0.258, 0.2609]], "relaxed_in": "r²SCAN", "starting_structure": "a guess, made by putting other elements into another crystal's structure, and relaxing or resizing it with learned potentials"}, "values": {"infrared_active_lines": 51, "strongest_line_cm-1": 548, "its_intensity_km_per_mol": 432, "total_intensity_km_per_mol": 2636, "highest_polar_longitudinal_frequency_cm-1": 629, "lines": [{"frequency_cm-1": 37, "symmetry": "A (∥ b)", "relative_intensity": 0, "raman_active": true, "kinetic_energy": "F 95%", "motion": "turns SnF₆ groups"}, {"frequency_cm-1": 43, "symmetry": "B (⊥ b)", "relative_intensity": 0, "raman_active": true, "kinetic_energy": "F 97%", "motion": "turns SnF₆ groups"}, {"frequency_cm-1": 61, "symmetry": "A (∥ b)", "relative_intensity": 0, "raman_active": true, "kinetic_energy": "Sn 36%, La 33%, F 31%", "motion": "shifts SnF₆ groups"}, {"frequency_cm-1": 64, "symmetry": "B (⊥ b)", "relative_intensity": 0, "raman_active": true, "kinetic_energy": "F 60%, Sn 32%", "motion": "shifts SnF₆ groups"}, {"frequency_cm-1": 72, "symmetry": "B (⊥ b)", "relative_intensity": 0, "raman_active": true, "kinetic_energy": "F 83%", "motion": "turns SnF₆ groups"}, {"frequency_cm-1": 74, "symmetry": "A (∥ b)", "relative_intensity": 0, "raman_active": true, "kinetic_energy": "F 81%, La 16%"}, {"frequency_cm-1": 102, "symmetry": "A (∥ b)", "relative_intensity": 0, "raman_active": true, "kinetic_energy": "F 61%, Sn 22%, La 17%"}, {"frequency_cm-1": 108, "symmetry": "A (∥ b)", "relative_intensity": 5, "raman_active": true, "kinetic_energy": "F 62%, Sn 20%, La 18%"}, {"frequency_cm-1": 124, "symmetry": "A (∥ b)", "relative_intensity": 0, "raman_active": true, "kinetic_energy": "F 93%", "motion": "turns SnF₆ groups"}, {"frequency_cm-1": 125, "symmetry": "B (⊥ b)", "relative_intensity": 1, "raman_active": true, "kinetic_energy": "F 81%"}, {"frequency_cm-1": 131, "symmetry": "A (∥ b)", "relative_intensity": 0, "raman_active": true, "kinetic_energy": "F 89%"}, {"frequency_cm-1": 133, "symmetry": "B (⊥ b)", "relative_intensity": 0, "raman_active": true, "kinetic_energy": "F 55%, La 43%"}, {"frequency_cm-1": 137, "symmetry": "A (∥ b)", "relative_intensity": 16, "raman_active": true, "kinetic_energy": "F 57%, La 33%"}, {"frequency_cm-1": 144, "symmetry": "B (⊥ b)", "relative_intensity": 9, "raman_active": true, "kinetic_energy": "F 81%, La 17%"}, {"frequency_cm-1": 145, "symmetry": "A (∥ b)", "relative_intensity": 8, "raman_active": true, "kinetic_energy": "F 67%, La 27%"}, {"frequency_cm-1": 147, "symmetry": "B (⊥ b)", "relative_intensity": 17, "raman_active": true, "kinetic_energy": "F 46%, La 38%, Sn 16%"}, {"frequency_cm-1": 149, "symmetry": "A (∥ b)", "relative_intensity": 0, "raman_active": true, "kinetic_energy": "F 80%, La 19%", "motion": "bends SnF₆ groups"}, {"frequency_cm-1": 152, "symmetry": "B (⊥ b)", "relative_intensity": 7, "raman_active": true, "kinetic_energy": "F 92%"}, {"frequency_cm-1": 166, "symmetry": "B (⊥ b)", "relative_intensity": 46, "raman_active": true, "kinetic_energy": "F 71%, La 28%"}, {"frequency_cm-1": 170, "symmetry": "B (⊥ b)", "relative_intensity": 4, "raman_active": true, "kinetic_energy": "F 93%", "motion": "bends SnF₆ groups"}, {"frequency_cm-1": 174, "symmetry": "A (∥ b)", "relative_intensity": 5, "raman_active": true, "kinetic_energy": "F 85%", "motion": "bends SnF₆ groups"}, {"frequency_cm-1": 183, "symmetry": "A (∥ b)", "relative_intensity": 5, "raman_active": true, "kinetic_energy": "F 85%", "motion": "bends SnF₆ groups"}, {"frequency_cm-1": 185, "symmetry": "B (⊥ b)", "relative_intensity": 17, "raman_active": true, "kinetic_energy": "F 79%, La 21%", "motion": "bends SnF₆ groups"}, {"frequency_cm-1": 195, "symmetry": "A (∥ b)", "relative_intensity": 6, "raman_active": true, "kinetic_energy": "F 73%, La 26%"}, {"frequency_cm-1": 211, "symmetry": "B (⊥ b)", "relative_intensity": 9, "raman_active": true, "kinetic_energy": "F 91%"}, {"frequency_cm-1": 224, "symmetry": "A (∥ b)", "relative_intensity": 3, "raman_active": true, "kinetic_energy": "F 98%", "motion": "bends SnF₆ groups"}, {"frequency_cm-1": 235, "symmetry": "A (∥ b)", "relative_intensity": 4, "raman_active": true, "kinetic_energy": "F 69%, Sn 26%", "motion": "bends SnF₆ groups"}, {"frequency_cm-1": 235, "symmetry": "B (⊥ b)", "relative_intensity": 9, "raman_active": true, "kinetic_energy": "F 83%, Sn 16%", "motion": "bends SnF₆ groups"}, {"frequency_cm-1": 239, "symmetry": "B (⊥ b)", "relative_intensity": 0, "raman_active": true, "kinetic_energy": "F 81%", "motion": "bends SnF₆ groups"}, {"frequency_cm-1": 246, "symmetry": "B (⊥ b)", "relative_intensity": 3, "raman_active": true, "kinetic_energy": "F 57%, Sn 30%", "motion": "bends SnF₆ groups"}, {"frequency_cm-1": 247, "symmetry": "A (∥ b)", "relative_intensity": 4, "raman_active": true, "kinetic_energy": "F 78%", "motion": "bends SnF₆ groups"}, {"frequency_cm-1": 256, "symmetry": "B (⊥ b)", "relative_intensity": 8, "raman_active": true, "kinetic_energy": "F 77%, Sn 19%", "motion": "bends SnF₆ groups"}, {"frequency_cm-1": 265, "symmetry": "A (∥ b)", "relative_intensity": 0, "raman_active": true, "kinetic_energy": "F 95%", "motion": "bends SnF₆ groups"}, {"frequency_cm-1": 265, "symmetry": "B (⊥ b)", "relative_intensity": 0, "raman_active": true, "kinetic_energy": "F 76%", "motion": "bends SnF₆ groups"}, {"frequency_cm-1": 271, "symmetry": "A (∥ b)", "relative_intensity": 0, "raman_active": true, "kinetic_energy": "F 63%, Sn 24%", "motion": "bends SnF₆ groups"}, {"frequency_cm-1": 276, "symmetry": "B (⊥ b)", "relative_intensity": 6, "raman_active": true, "kinetic_energy": "F 87%", "motion": "bends SnF₆ groups"}, {"frequency_cm-1": 299, "symmetry": "A (∥ b)", "relative_intensity": 2, "raman_active": true, "kinetic_energy": "F 64%, Sn 19%, La 17%", "motion": "bends SnF₆ groups"}, {"frequency_cm-1": 341, "symmetry": "A (∥ b)", "relative_intensity": 31, "raman_active": true, "kinetic_energy": "F 95%", "motion": "stretches La–F"}, {"frequency_cm-1": 391, "symmetry": "B (⊥ b)", "relative_intensity": 44, "raman_active": true, "kinetic_energy": "F 96%", "motion": "stretches La–F"}, {"frequency_cm-1": 453, "symmetry": "A (∥ b)", "relative_intensity": 0, "raman_active": true, "kinetic_energy": "F 100%", "motion": "stretches Sn–F antisymmetrically"}, {"frequency_cm-1": 463, "symmetry": "B (⊥ b)", "relative_intensity": 0, "raman_active": true, "kinetic_energy": "F 100%", "motion": "stretches Sn–F antisymmetrically"}, {"frequency_cm-1": 466, "symmetry": "A (∥ b)", "relative_intensity": 0, "raman_active": true, "kinetic_energy": "F 100%", "motion": "stretches Sn–F antisymmetrically"}, {"frequency_cm-1": 532, "symmetry": "B (⊥ b)", "relative_intensity": 32, "raman_active": true, "kinetic_energy": "F 83%, Sn 17%", "motion": "stretches Sn–F antisymmetrically"}, {"frequency_cm-1": 532, "symmetry": "A (∥ b)", "relative_intensity": 78, "raman_active": true, "kinetic_energy": "F 83%, Sn 17%", "motion": "stretches Sn–F antisymmetrically"}, {"frequency_cm-1": 541, "symmetry": "B (⊥ b)", "relative_intensity": 67, "raman_active": true, "kinetic_energy": "F 88%", "motion": "stretches Sn–F antisymmetrically"}, {"frequency_cm-1": 548, "symmetry": "A (∥ b)", "relative_intensity": 29, "raman_active": true, "kinetic_energy": "F 83%, Sn 17%", "motion": "stretches Sn–F antisymmetrically"}, {"frequency_cm-1": 548, "symmetry": "B (⊥ b)", "relative_intensity": 100, "raman_active": true, "kinetic_energy": "F 83%, Sn 17%", "motion": "stretches Sn–F antisymmetrically"}, {"frequency_cm-1": 553, "symmetry": "A (∥ b)", "relative_intensity": 3, "raman_active": true, "kinetic_energy": "F 80%, Sn 20%", "motion": "stretches Sn–F antisymmetrically"}, {"frequency_cm-1": 569, "symmetry": "B (⊥ b)", "relative_intensity": 24, "raman_active": true, "kinetic_energy": "F 94%", "motion": "stretches Sn–F antisymmetrically"}, {"frequency_cm-1": 605, "symmetry": "B (⊥ b)", "relative_intensity": 1, "raman_active": true, "kinetic_energy": "F 100%", "motion": "stretches Sn–F symmetrically"}, {"frequency_cm-1": 619, "symmetry": "A (∥ b)", "relative_intensity": 0, "raman_active": true, "kinetic_energy": "F 99%", "motion": "stretches Sn–F symmetrically"}]}, "ground_state": {"method": "r²SCAN", "program": "dft", "energy_above_hull_meV_per_atom": 6, "magnetic_order": "none"}, "notes_on_the_results": {"notes": ["The Born charges, as means over directions and each element's atoms, are 4.11 for La, 3.93 for Sn and −1.15 for F. A line's dipole needn't follow from the mean Born charges, since their principal values run from −2.42 to −0.64 for F.", "The remaining notes are on the crystal's structure and ground state.", "The crystal lies 6 meV per atom above another structure of this formula, one from the Materials Project in space group P2_1/c."]}, "run_times": {"this_property": ["r²SCAN DFPT Γ-point phonons, permittivity and Born charges with their ground state (18 atoms, 36 k-points, further k-points of its own for the field's response): 45 s on 16 vCPUs (AMD EPYC)."]}}